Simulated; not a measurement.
{"formula": "HgGe2S2", "space_group": "R-3m", "property": "Bader charges", "method": {"name": "r²SCAN+rVV10, with Bader's analysis of the density", "program": "our DFT code", "known_error": "In our tests on over 100 crystals, our DFT code's and VASP's mean charges of an element differed by 0.01 e in the median, and by about 0.3 e at most, in perchlorates, where our DFT code's match a calculation with all the electrons."}, "notes": ["A Bader charge is not an oxidation state: in a salt it's usually smaller, and in an alloy it also counts how the atoms share the space.", "Our own script averages the atoms' charges, and gives any maximum of the density on a bond between two like atoms of a non-metal or metalloid to those atoms.", "The values leave out spin–orbit coupling."], "caution": "The crystal's structure or ground state is in some doubt; see the notes after the results.", "values": {"mean_charges_e": {"Hg": 0.03, "Ge": 0.74, "S": -0.76}, "mean_basin_volumes_Å3": {"Hg": 34.2, "Ge": 15.8, "S": 25.1}}, "structure": {"cell": {"a": 3.584, "c": 31.254}, "sites": [["Hg", "3a", 0, 0, 0], ["Ge", "6c", 0, 0, 0.1985], ["S", "6c", 0, 0, 0.4283]], "relaxed_in": "r²SCAN+rVV10", "starting_structure": "a calculated one from the Alexandria database"}, "ground_state": {"method": "r²SCAN+rVV10", "program": "our DFT code", "energy_above_hull_meV_per_atom": 58, "magnetic_order": "none"}, "notes_on_the_results": {"notes": ["The remaining notes are on the crystal's structure and ground state.", "In r²SCAN+rVV10, a gap as narrow as this crystal's is often half the real one, or less."]}, "run_times": {"this_property": ["Our DFT code, r²SCAN+rVV10 single point with Bader charges (5 atoms, 432 k-points): 12 s on 4 vCPUs (Intel Xeon)."]}}